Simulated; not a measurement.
{"formula": "C12H12EuNaO12", "space_group": "C222_1", "property": "relaxed structure and formation energy", "method": {"name": "r²SCAN+rVV10", "program": "dft", "known_error": "On molecular and organic crystals with hydrogen in our tests, none with a Hubbard U, it put 14 formation energies 0.1 eV per atom below their measured enthalpies, and made volumes 5% too small, on average. Its competing phases and elements may have used any of our builds. Put on one zero, their energies agreed within 0.13 meV per atom in nine of ten, but about one magnetic run in fifty ended in another state."}, "notes": ["The hull is built from a list of measured and predicted phases of these elements, in the same method. Most of those were relaxed by a learned potential and then loosely by DFT, which in a few left the potential's cell as it was.", "The formation energy leaves out zero-point energy, which matters with so much hydrogen.", "An organic compound can lie far above the hull and still keep, since its bonds change only over high barriers.", "The groups are judged by their atoms' distances, and leave out bonds to metals.", "A label such as H1 counts that element's sites, in the structure's order.", "Our list of phases has no other structure of this formula, so none was compared.", "r²SCAN puts Eu's filled 4f levels too high, which narrows the gap of a compound of divalent Eu or closes it, and its volume can be 5% too small. It also binds trivalent Eu too weakly, by about 0.6 eV for each Eu atom beyond its usual error, in our test against measurement.", "Beside the open 4f shell of trivalent Ce, Eu or Yb, the gap in r²SCAN+rVV10 usually opens at the 4f levels, and was 4 to 8 times too narrow in our tests on five oxides.", "r²SCAN+rVV10 can choose the wrong magnetic order, or give one to a crystal that really has none."], "caution": "Some of these results are doubtful; see the notes after them.", "structure": {"cell": {"a": 6.805, "b": 30.416, "c": 7.496}, "sites": [["Na", "4b", 0, 0.1404, 0.25], ["Eu", "4b", 0, 0.6944, 0.25], ["H", "8c", 0.1203, 0.1045, 0.5978], ["H", "8c", 0.1124, 0.3478, 0.3769], ["H", "8c", 0.107, 0.1002, 0.9134], ["H", "8c", 0.2227, 0.2886, 0.23], ["H", "8c", 0.1865, 0.0494, 0.2256], ["H", "8c", 0.1866, 0.0324, 0.7763], ["C", "4b", 0, 0.4136, 0.25], ["C", "4b", 0, 0.4627, 0.25], ["C", "4b", 0, 0.554, 0.25], ["C", "4b", 0, 0.6027, 0.25], ["C", "8c", 0.0909, 0.2847, 0.3118], ["C", "8c", 0.1044, 0.2417, 0.4141], ["C", "8c", 0.1769, 0.4857, 0.2642], ["C", "8c", 0.1774, 0.4688, 0.7366], ["O", "8c", 0.012, 0.1012, 0.5151], ["O", "8c", 0.0396, 0.241, 0.5699], ["O", "8c", 0.0774, 0.3194, 0.4376], ["O", "8c", 0.1598, 0.3935, 0.281], ["O", "8c", 0.1611, 0.3764, 0.739], ["O", "8c", 0.1776, 0.2089, 0.3347]], "relaxed_in": "r²SCAN+rVV10", "before_relaxation": {"source": "a measured one from the Crystallography Open Database", "space_group": "C222_1", "cell": {"a": 6.929, "b": 30.46, "c": 7.561}, "sites": [["Na", "4b", 0, 0.1406, 0.25], ["Eu", "4b", 0, 0.6957, 0.25], ["H", "8c", 0.095, 0.105, 0.615], ["H", "8c", 0.118, 0.343, 0.396], ["H", "8c", 0.123, 0.096, 0.947], ["H", "8c", 0.202, 0.288, 0.26], ["H", "8c", 0.2125, 0.0475, 0.2565], ["H", "8c", 0.2138, 0.0282, 0.7594], ["C", "4b", 0, 0.415, 0.25], ["C", "4b", 0, 0.4641, 0.25], ["C", "4b", 0, 0.5556, 0.25], ["C", "4b", 0, 0.6043, 0.25], ["C", "8c", 0.0899, 0.2856, 0.3102], ["C", "8c", 0.1077, 0.2425, 0.4128], ["C", "8c", 0.1699, 0.487, 0.253], ["C", "8c", 0.1707, 0.4675, 0.752], ["O", "8c", 0.0055, 0.1039, 0.5166], ["O", "8c", 0.0435, 0.2412, 0.565], ["O", "8c", 0.072, 0.32, 0.4399], ["O", "8c", 0.1523, 0.3951, 0.2905], ["O", "8c", 0.1579, 0.3752, 0.7549], ["O", "8c", 0.1844, 0.2106, 0.3298]]}}, "values": {"formation_energy_eV_per_atom": -0.936, "energy_above_hull_meV_per_atom": 141, "cohesive_energy_eV_per_atom": 5.1, "band_gap_eV": 0.38, "gap_is_direct": true, "least_direct_gap_eV": 0.38, "density_g_per_cm3": 2.24, "volume_Å3_per_atom": 10.21, "magnetic_order": "ferromagnetic", "kind_of_order_is_decided_in_this_method": false, "net_moment_μB_per_formula_unit": 6.0, "covalent_groups_of_non_metals_per_formula_unit": {"H2O": 2, "C4H4O6": 1, "C8H4O4": 1}, "dimensions_of_bonding": 2, "is_polar": false, "nearest_neighbours_Å": {"H–O": 0.97, "H–C": 1.08, "C–O": 1.25, "C–C": 1.38, "Na–O": 2.32, "Eu–O": 2.33}, "neighbours": {"Na": "6 O (2 at 2.32, 2 at 2.36 and 2 at 2.49 Å) [distorted NaO₆ trigonal prism]", "Eu": "8 O at 2.33 to 2.44 Å", "H1": "1 O at 0.97 Å, facing 1 O at 2.03 Å (O–H···O 175°)", "H2": "1 O at 1.01 Å, facing 1 O at 1.60 Å (O–H···O 178°)", "H3": "1 O at 0.97 Å, facing 1 O at 1.88 Å (O–H···O 172°)", "H4, H5 and H6": "1 C at 1.08 to 1.09 Å", "C1, C4 and C6": "2 O at 1.25 to 1.27 Å (120 to 124° apart) and 1 C at 1.48 to 1.52 Å", "C2 and C3": "3 C at 1.40 to 1.49 Å", "C5": "1 H at 1.09 Å, 1 O at 1.42 Å and 2 C at 1.52 and 1.54 Å", "C7 and C8": "1 H at 1.08 Å and 2 C at 1.38 to 1.40 Å (C–C–C 120°)", "O1": "2 H at 0.97 Å (107° apart) and 1 Na at 2.32 Å", "O2": "1 C at 1.25 Å and 1 Eu at 2.40 Å", "O3": "1 H at 1.01 Å, 1 C at 1.42 Å and 1 Eu at 2.44 Å", "O4": "1 C at 1.27 Å", "O5 and O6": "1 C at 1.26 to 1.27 Å, 1 Na at 2.36 to 2.49 Å and 1 Eu at 2.33 to 2.42 Å"}, "shortest_distances_of_other_pairs_Å": {"Na–Eu": 3.78}, "lowest_mixture_of_other_formulas": [{"formula": "H2O", "space_group": "R-3", "share_of_atoms": 0.474, "formation_energy_eV_per_atom": -1.067, "structure_is_from": "the Materials Project"}, {"formula": "NaEu(CO3)2", "space_group": "Pmc2_1", "share_of_atoms": 0.263, "formation_energy_eV_per_atom": -2.174, "structure_is_by_analogy": true}, {"formula": "C", "share_of_atoms": 0.263}], "energy_above_that_mixture_meV_per_atom": 141}, "measured": ["Measured at an unlisted temperature: a = 6.929 Å, b = 30.460 Å and c = 7.561 Å (Inorganic Chemistry, 2012; COD 4328197). The relaxed volume is 2.8% smaller. In the measured cell, the relaxed fractional coordinates put every atom but H within 0.14 Å of its measured place, and every H within 0.31 Å. A measured place of H is often rough, above all where it was found with X-rays, which hardly see H and put it too near the atom that it is bonded to."], "notes_on_the_results": {"notes": ["DFT reaches this structure both by itself and after a learned potential has taken the relaxation's first steps. No distortion of lower symmetry was looked for, except any that an order of spins or orbitals brings, so the crystal may be unstable against one.", "The lowest orders that were compared lie within 1 meV per magnetic atom of each other, so in this method the crystal would order only below about 10 K, if at all, unless other pairs of spins couple more strongly.", "Through its 6 O, Na shares edges with 2 Eu. Through its 8 O, Eu shares edges with 2 Na. That count leaves out C.", "The strongest bonds, judged by their lengths, form layers, and the shortest contact between those is H–O at 1.60 Å. Between atoms other than H it is O–O at 2.60 Å.", "The formation energy is relative to bcc Na, distorted bcc Eu (antiferromagnetic in r²SCAN+rVV10), H₂ molecules, graphite and O₂ molecules.", "Its Eu has a moment of about 6 μB, which marks it as trivalent, or nearly so. The real trivalent ion has no moment in its ground state, since its orbital moment, which is left out here, cancels its spin. r²SCAN+rVV10 also puts its one empty majority-spin 4f level at or just above the Fermi level, which closes any real gap or makes it far too narrow.", "The magnetic order is undecided, since the lowest states are too close to rank with confidence.", "The band gap is direct, at Γ. Both edges of the gap belong to the majority spin. The valence bands are as high at the zone-boundary point k = (0, 1, 0), to within 0.01 eV. Here k is in the reciprocal axes of the conventional cell."]}, "run_times": {"relaxation_and_ground_state": ["The learned potential PET-OMat, first guess at the structure, which DFT may not use (76 atoms): 31 s on 4 vCPUs (AMD EPYC).", "r²SCAN+rVV10 single point, 15 runs (spin-polarised): from 23 s (76 atoms, 15 k-points) to 83 s (152 atoms, 24 k-points, light settings) on 16 vCPUs (AMD EPYC), summing to 14 min.", "r²SCAN+rVV10 relaxation, 5 runs (spin-polarised): from 61 s (76 atoms, 48 k-points, 2 steps) to 4.1 min (76 atoms, 48 k-points, 14 steps) on 16 vCPUs, summing to 13 min.", "r²SCAN+rVV10 single point with band energies, 2 runs (76 atoms, 48 k-points, spin-polarised): 75 s (bands at 20 k-points) and 2.2 min (bands at 74 k-points) on 16 vCPUs (AMD EPYC).", "Together these used 8.2 vCPU-hours."]}}